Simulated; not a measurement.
{"formula": "KCuC2", "space_group": "P4_2/mmc", "property": "refractive index and optical absorption", "method": {"name": "r²SCAN by independent particles, moved to HSE06's gap, without excitons, local fields, phonons or spin–orbit coupling", "program": "dft", "known_error": "In our tests on 54 crystals with direct gaps over 1.2 eV, it missed the refractive index measured below the gap by 3% on average, while Abbe numbers were about a quarter too high, and absorption near the edge was often only half the measured."}, "notes": ["Local fields, which are strong in a molecule or a molecular ion, would lower the index most along its bonds, and can halve the birefringence.", "The onsets share the error of HSE06's gap. In our tests on 80 compounds of Cu or Ag, HSE06 missed the measured gap by 0.35 eV on average, and was usually too narrow.", "The remaining notes are on the crystal's structure and ground state.", "In an intermetallic compound, boride, carbide or silicide of a transition metal, the gap in r²SCAN can be too wide as well as too narrow."], "structure": {"cell": {"a": 4.879, "c": 7.565}, "sites": [["K", "2e", 0, 0, 0.25], ["Cu", "2b", 0.5, 0.5, 0], ["C", "4k", 0.1276, 0.5, 0.5]], "relaxed_in": "r²SCAN", "starting_structure": "a measured one from the Crystallography Open Database"}, "values": {"refractive_index_at_long_wavelengths": 1.91, "electronic_permittivity": 3.64, "refractive_index_at_589_nm": 2.04, "refractive_index_at_589_nm_by_polarisation": {"across c": 2.17, "along c": 1.75}, "birefringence_at_long_wavelengths": 0.328, "birefringence_at_589_nm": 0.423, "abbe_number": 8.1, "onset_of_direct_absorption_at_1_per_μm_eV": 3.1, "onset_above_band_gap_eV": 0.01, "onset_of_direct_absorption_at_10_per_μm_eV": 3.36, "direct_absorption_at_589_nm_per_μm": 0, "efficiency_of_an_ideal_solar_cell_0.5_μm_thick_by_direct_absorption_percent": 3.4}, "ground_state": {"method": "r²SCAN", "program": "dft", "energy_above_hull_meV_per_atom": 261, "magnetic_order": "none"}, "notes_on_the_results": {"notes": ["Every transition is moved up by 1.09 eV, which makes the least direct gap 3.09 eV, as in HSE06. That is also its band gap.", "The transition across r²SCAN's least direct gap, at M, is allowed: its Kane energy 2|p|²/m is 2.54 eV, as a mean over polarisations (3.8 across c and 0.00 along c). That is summed over the 2 transitions within about 0.03 eV of the lowest.", "Some polarisation reaches 1 per μm at 3.09 eV, and at 3.42 eV all of them do, a spread of 0.33 eV. By axis, it is first reached at 3.09 eV across c and 3.42 eV along c.", "Up to 10 eV, the mean ε₂, smoothed by 0.1 eV, has peaks of 6.0 at 4.5 eV and 1.8 at 8.3 eV.", "Sunlight (AM1.5G) offers 1.4 mA/cm² above the band gap of 3.09 eV, of which a film 500 nm thick on a mirror, with no reflection at its front, absorbs 1.3. With only the radiative loss of a perfect absorber with that gap, a film's efficiency would be 3.4%."]}, "run_times": {"this_property": ["HSE06 single point with band energies (8 atoms, 75 k-points, bands at 4 k-points): 15 s on 16 vCPUs (AMD EPYC).", "r²SCAN single point with independent-particle optics (8 atoms, 96 k-points, 48-point k-mesh for the optics, 71 bands, k·p interpolation between the k-points): 27 s on 4 vCPUs (Intel Xeon).", "r²SCAN single point with independent-particle optics (8 atoms, 96 k-points, 1 k-point for the optics, 14 empty bands): 8 s on 4 vCPUs (Intel Xeon).", "Together these used 6.3 vCPU-minutes."]}}